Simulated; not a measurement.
{"formula": "C16H12N2O5", "space_group": "P-1", "property": "refractive index and optical absorption", "method": {"name": "r²SCAN+rVV10 by independent particles, moved to HSE06's gap, without excitons, local fields, phonons or spin–orbit coupling", "program": "dft", "known_error": "In our tests on three crystals of molecules or rare-gas atoms the refractive index was 6 to 9% too high, partly because their relaxed cells are denser than the measured ones."}, "notes": ["Local fields, which are strong in a molecule or a molecular ion, would lower the index most along its bonds, and can halve the birefringence, though they hardly changed a carbonate's.", "The onsets rest on HSE06's gap, which is too narrow in such crystals, and leave out excitons, which lower a real edge and so take back much of that error, or reverse it. In our two tests, that gap lay 0.3 and 0.4 eV above the measured edge of absorption.", "Coordinates of k are in the reciprocal axes of the conventional cell."], "caution": "The crystal's structure or ground state is in some doubt; see the notes after the results.", "values": {"refractive_index_at_long_wavelengths": 1.82, "electronic_permittivity": 3.31, "refractive_index_at_589_nm": 1.92, "refractive_index_at_589_nm_by_polarisation": {"at 38° from b": 1.8, "at 42° from c": 1.88, "at 27° from a": 2.06}, "birefringence_at_long_wavelengths": 0.234, "birefringence_at_589_nm": 0.261, "abbe_number": null, "onset_of_direct_absorption_at_1_per_μm_eV": 2.2, "onset_above_band_gap_eV": 0.03, "onset_of_direct_absorption_at_10_per_μm_eV": 3.89, "direct_absorption_at_589_nm_per_μm": 0, "efficiency_of_an_ideal_solar_cell_0.5_μm_thick_by_direct_absorption_percent": 10.7}, "structure": {"cell": {"a": 6.97, "b": 7.568, "c": 13.054, "alpha": 96.34, "beta": 102.7, "gamma": 96.17}, "sites": [["C", "2i", 0.0194, 0.1225, 0.333], ["C", "2i", 0.0394, 0.7689, 0.0134], ["C", "2i", 0.0731, 0.9671, 0.3734], ["C", "2i", 0.0723, 0.672, 0.9239], ["C", "2i", 0.0792, 0.1563, 0.6157], ["C", "2i", 0.0897, 0.4236, 0.1496], ["C", "2i", 0.1487, 0.2273, 0.9671], ["C", "2i", 0.1776, 0.848, 0.6947], ["C", "2i", 0.2424, 0.3981, 0.5687], ["C", "2i", 0.2777, 0.1279, 0.641], ["C", "2i", 0.2813, 0.4225, 0.1332], ["C", "2i", 0.3088, 0.3248, 0.0413], ["C", "2i", 0.329, 0.9736, 0.6806], ["C", "2i", 0.4006, 0.277, 0.6075], ["C", "2i", 0.4193, 0.6244, 0.3103], ["C", "2i", 0.4582, 0.5217, 0.2132], ["H", "2i", 0.0659, 0.6382, 0.4616], ["H", "2i", 0.0629, 0.4991, 0.2194], ["H", "2i", 0.136, 0.2218, 0.3233], ["H", "2i", 0.1675, 0.152, 0.8952], ["H", "2i", 0.2203, 0.6705, 0.9116], ["H", "2i", 0.2276, 0.9491, 0.3993], ["H", "2i", 0.2145, 0.7255, 0.7252], ["H", "2i", 0.318, 0.7219, 0.2871], ["H", "2i", 0.3397, 0.5295, 0.3496], ["H", "2i", 0.4567, 0.3259, 0.028], ["H", "2i", 0.4616, 0.6945, 0.5066], ["H", "2i", 0.4825, 0.9492, 0.6998], ["O", "2i", 0.1822, 0.9794, 0.1593], ["O", "2i", 0.274, 0.5372, 0.53], ["O", "2i", 0.3776, 0.8349, 0.0839], ["O", "2i", 0.3738, 0.4852, 0.7985], ["O", "2i", 0.4643, 0.2066, 0.5168], ["N", "2i", 0.0641, 0.3195, 0.5748], ["N", "2i", 0.2121, 0.8686, 0.0909]], "relaxed_in": "r²SCAN+rVV10", "starting_structure": "a measured one from the Crystallography Open Database"}, "ground_state": {"method": "r²SCAN+rVV10", "program": "dft", "energy_above_hull_meV_per_atom": 318, "magnetic_order": "none"}, "notes_on_the_results": {"notes": ["Every transition is moved up by 0.79 eV, which makes the least direct gap 2.19 eV, as in HSE06. That is also its band gap, to within 0.02 eV.", "The transition across r²SCAN+rVV10's least direct gap, at a point near k = (0.11, −0.47, 0.22), is weak: its Kane energy 2|p|²/m is 0.01 eV, as a mean over polarisations. The first transition at that point whose mean Kane energy is 1 eV or more lies 1.85 eV higher.", "Some polarisation reaches 1 per μm at 2.19 eV, and at 3.71 eV all of them do, a spread of 1.52 eV. The first polarisation lies at 7° from c and the last at 40° from a, 60° apart. In between, the strongest absorption falls back to 0.00 per μm, at 2.52 eV.", "Up to 9 eV, the mean ε₂, smoothed by 0.1 eV, has peaks of 3.4 at 4.1 eV, 4.4 at 5.4 eV, 3.9 at 6.4 eV and 1.3 at 7.9 eV.", "The mean index rises by 0.0429 from 656 to 486 nm, for an Abbe number of 21.4, which doesn't count, since the crystal absorbs at or near those wavelengths.", "Sunlight (AM1.5G) offers 11.1 mA/cm² above the band gap of 2.17 eV, of which a film 500 nm thick on a mirror, with no reflection at its front, absorbs 6.2. With only the radiative loss of a perfect absorber with that gap, a film's efficiency would be 10.7%.", "The remaining notes are on the crystal's structure and ground state.", "In our tests on crystals of molecules, so narrow a gap in r²SCAN+rVV10 was typically 25 to 40% narrower than HSE06's, which may itself be too narrow."]}, "run_times": {"this_property": ["HSE06 single point with band energies (70 atoms, 18 k-points, bands at 8 k-points): 23 s on 32 vCPUs (AMD EPYC).", "r²SCAN+rVV10 single point with independent-particle optics (70 atoms, 30 k-points, 280 bands, k·p interpolation between the k-points): 35 s on 16 vCPUs (AMD EPYC).", "r²SCAN+rVV10 single point with independent-particle optics (70 atoms, 30 k-points, 1 k-point for the optics, 83 empty bands): 87 s on 16 vCPUs (Intel Xeon).", "Together these used 45 vCPU-minutes."]}}